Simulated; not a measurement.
{"formula": "C2H5N9Te", "space_group": "P2_1/c", "property": "relaxed structure and formation energy", "method": {"name": "r²SCAN+rVV10", "program": "dft", "known_error": "On molecular and organic crystals with hydrogen in our tests, none with a Hubbard U, it put 14 formation energies 0.1 eV per atom below their measured enthalpies, and made volumes 5% too small, on average. Its competing phases and elements may have used any of our builds. Put on one zero, their energies agreed within 0.13 meV per atom in nine of ten, but about one magnetic run in fifty ended in another state."}, "notes": ["The values with spin–orbit coupling rest on a further run, with no atom moved. All the others leave it out.", "The hull is built from a list of measured and predicted phases of these elements, in the same method. Most of those were relaxed by a learned potential and then loosely by DFT, which in a few left the potential's cell as it was.", "The formation energy leaves out zero-point energy, which matters with so much hydrogen.", "The cohesive energy is relative to free atoms, and not to free molecules.", "An organic compound can lie far above the hull and still keep, since its bonds change only over high barriers.", "The groups are judged by their atoms' distances, and leave out bonds to metals.", "A label such as C1 counts that element's sites, in the structure's order.", "The formation energy is relative to graphite, H₂ molecules, N₂ molecules and trigonal Te.", "Our list of phases has no other structure of this formula, so none was compared.", "In a crystal of molecules, the gap in r²SCAN+rVV10 was typically 35 to 45% narrower than by G₀W₀ in our tests."], "structure": {"cell": {"a": 8.373, "b": 7.786, "c": 14.79, "beta": 122.99}, "sites": [["C", "4e", 0.1598, 0.2264, 0.2309], ["C", "4e", 0.2073, 0.1048, 0.7], ["H", "4e", 0.0405, 0.2515, 0.7402], ["H", "4e", 0.1168, 0.1284, 0.1692], ["H", "4e", 0.0915, 0.0552, 0.6226], ["H", "4e", 0.2788, 0.1798, 0.3081], ["H", "4e", 0.252, 0.007, 0.7622], ["N", "4e", 0.0758, 0.6831, 0.5429], ["N", "4e", 0.2376, 0.0531, 0.5068], ["N", "4e", 0.23, 0.7201, 0.6047], ["N", "4e", 0.2905, 0.551, 0.9682], ["N", "4e", 0.2878, 0.0644, 0.948], ["N", "4e", 0.3302, 0.6517, 0.927], ["N", "4e", 0.3388, 0.1042, 0.0332], ["N", "4e", 0.3941, 0.1332, 0.1272], ["N", "4e", 0.3939, 0.7339, 0.167], ["Te", "4e", 0.4407, 0.1109, 0.6786]], "relaxed_in": "r²SCAN+rVV10", "before_relaxation": {"source": "a measured one from the Crystallography Open Database", "space_group": "P2_1/c", "cell": {"a": 8.453, "b": 7.909, "c": 14.965, "beta": 122.5}, "sites": [["C", "4e", 0.1535, 0.2306, 0.2226], ["C", "4e", 0.2128, 0.1044, 0.7009], ["H", "4e", 0.044, 0.248, 0.729], ["H", "4e", 0.097, 0.154, 0.158], ["H", "4e", 0.129, 0.05, 0.644], ["H", "4e", 0.227, 0.197, 0.276], ["H", "4e", 0.251, 0.033, 0.754], ["N", "4e", 0.0873, 0.6764, 0.554], ["N", "4e", 0.2363, 0.0517, 0.51], ["N", "4e", 0.2388, 0.7142, 0.6135], ["N", "4e", 0.2882, 0.5489, 0.9707], ["N", "4e", 0.2888, 0.0717, 0.9494], ["N", "4e", 0.3272, 0.6467, 0.9282], ["N", "4e", 0.3385, 0.112, 0.0331], ["N", "4e", 0.3937, 0.1387, 0.1265], ["N", "4e", 0.4004, 0.7374, 0.1717], ["Te", "4e", 0.439, 0.1133, 0.6769]]}}, "values": {"formation_energy_eV_per_atom": 0.343, "energy_above_hull_meV_per_atom": 520, "cohesive_energy_eV_per_atom": 3.94, "band_gap_eV": 2.81, "gap_is_direct": true, "least_direct_gap_eV": 2.81, "density_g_per_cm3": 2.32, "volume_Å3_per_atom": 11.89, "magnetic_order": "none", "formation_energy_with_spin_orbit_eV_per_atom": 0.346, "band_gap_with_spin_orbit_eV": 2.76, "least_direct_gap_with_spin_orbit_eV": 2.76, "covalent_groups_of_non_metals_per_formula_unit": {"C2H5N9Te": 1}, "dimensions_of_bonding": 0, "is_polar": false, "nearest_neighbours_Å": {"C–H": 1.09, "N–N": 1.13, "N–Te": 2.09}, "neighbours": {"C1": "3 H at 1.09 Å and 1 C at 1.51 Å", "C2": "2 H at 1.09 Å (110° apart), 1 C at 1.51 Å and 1 Te at 2.14 Å (C–C–Te 116°)", "H1, H2, H3, H4 and H5": "1 C at 1.09 Å", "N1, N5 and N6": "1 N at 1.13 to 1.15 Å", "N2, N8 and N9": "1 N at 1.21 to 1.22 Å and 1 Te at 2.09 to 2.27 Å (N–N–Te 115 to 118°)", "N3, N4 and N7": "2 N at 1.13 to 1.22 Å (175 to 177° apart)", "Te": "3 N (1 at 2.09, 1 at 2.20 and 1 at 2.27 Å) and 1 C at 2.14 Å"}, "lowest_mixture_of_other_formulas": [{"formula": "C3H6N6", "space_group": "P2_1/c", "share_of_atoms": 0.588, "formation_energy_eV_per_atom": -0.23}, {"formula": "N2", "space_group": "P4_2/mnm", "share_of_atoms": 0.275, "formation_energy_eV_per_atom": -0.047, "structure_is_from": "the Materials Project"}, {"formula": "NH3", "space_group": "P2_13", "share_of_atoms": 0.078, "formation_energy_eV_per_atom": -0.365, "structure_is_from": "the Materials Project"}, {"formula": "Te", "share_of_atoms": 0.059}], "energy_above_that_mixture_meV_per_atom": 520}, "measured": ["The calculation began from the structure of COD 4327508 (Inorganic Chemistry, 2002, doi:10.1021/ic011026+).", "Measured: volume 12.41 Å³/atom (200 K, diffraction)."], "notes_on_the_results": {"notes": ["DFT reaches this structure both by itself and after a learned potential has taken the relaxation's first steps. No distortion of lower symmetry was looked for, except any that an order of spins or orbitals brings, so the crystal may be unstable against one.", "The strongest bonds, judged by their lengths, form separate C₂H₅N₉Te groups, and the shortest contact between those is H–N at 2.49 Å. Between atoms other than H it is N–Te at 2.71 Å.", "No moments survive from a start with parallel spins.", "The band gap is direct, at Γ. The conduction bands are as low at a point near k = (0.17, 0, 0.17), to within 0.01 eV. Here k is in the reciprocal axes of the conventional cell."]}, "run_times": {"relaxation_and_ground_state": ["The learned potential PET-MAD, first guess at the structure, which DFT may not use (68 atoms): 38 s on 4 vCPUs (AMD EPYC).", "r²SCAN+rVV10 single point, 3 runs (68 atoms): from 7 s (8 k-points) to 36 s (12 k-points, spin-polarised) on 16 vCPUs (Intel Xeon), summing to 67 s.", "r²SCAN+rVV10 relaxation, 4 runs (68 atoms): from 39 s (48 k-points, 2 steps) to 1.8 min (12 k-points, 18 steps) on 16 vCPUs (Intel Xeon), summing to 4.2 min.", "r²SCAN+rVV10 single point with band energies, 2 runs (68 atoms, 18 k-points): 45 s (bands at 59 k-points) and 47 s (bands at 34 k-points) on 16 vCPUs (Intel Xeon).", "r²SCAN+rVV10+SOC single point with band energies (68 atoms, 8 k-points, bands at 11 k-points): 51 s on 16 vCPUs (Intel Xeon).", "Together these used 2.1 vCPU-hours."]}}